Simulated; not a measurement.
{"formula": "Tl2MnGeSe4", "space_group": "I-42m", "property": "band gap", "method": {"name": "HSE06, without phonons or spin–orbit coupling, but for the values that name the coupling", "program": "dft", "known_error": "In our tests on 44 magnetic insulators of 3d metals, HSE06 missed the measured gap, mostly an edge of absorption, by 0.7 eV on average, and was usually too wide."}, "notes": ["Whether the gap is direct is judged in the zone of the magnetic cell, which is twice as large as the crystal's primitive cell and folds its bands.", "That is with the moments along c, and is only an estimate, since a magnet's band edges may be other states in the two methods.", "The remaining notes are on the crystal's structure and ground state.", "r²SCAN+rVV10 can choose the wrong magnetic order, or give one to a crystal that really has none."], "caution": "The crystal's structure or ground state is in some doubt; see the notes after the results.", "structure": {"cell": {"a": 8.008, "c": 6.549}, "sites": [["Tl", "4c", 0, 0.5, 0], ["Mn", "2a", 0, 0, 0], ["Ge", "2b", 0, 0, 0.5], ["Se", "8i", 0.1635, 0.1635, 0.2713]], "relaxed_in": "r²SCAN+rVV10", "starting_structure": "a calculated one, made by putting other elements into a structure from the Materials Project or the Crystallography Open Database and relaxing it with the learned potential PET-OMat"}, "values": {"band_gap_eV": 0.99, "gap_type": "direct", "least_direct_gap_eV": 0.99, "band_gap_with_spin_orbit_eV": 0.79}, "ground_state": {"method": "r²SCAN+rVV10", "program": "dft", "energy_above_hull_meV_per_atom": 0, "band_gap_eV": 0.78, "band_gap_with_spin_orbit_eV": 0.58, "magnetic_order": "antiferromagnetic"}, "notes_on_the_results": {"notes": ["The gap with spin–orbit coupling is HSE06's, less the 0.20 eV that the coupling takes from the gap in r²SCAN+rVV10 on this structure.", "The remaining notes are on the crystal's structure and ground state.", "In its magnetic order, a distortion shifts atoms by up to 0.01 Å, which is averaged out in the structure that is given."]}, "run_times": {"this_property": ["HSE06 single point with band energies (16 atoms, 18 k-points, bands at 5 k-points, spin-polarised): 61 s on 16 vCPUs (AMD EPYC).", "PBEsol+U single point (16 atoms, 9 k-points, spin-polarised): 11 s on 4 vCPUs (AMD EPYC).", "HSE06 single point (16 atoms, 18 k-points, spin-polarised): 57 s on 16 vCPUs (AMD EPYC).", "Together these used 32 vCPU-minutes."]}}